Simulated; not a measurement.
{"series": "Core levels after adsorption of compounds of Mo on hydroxylated monoclinic HfO₂(-111), with 2.3 terminal OH and 2.3 bridging OH per nm²", "what_changes": "the ligands", "about": "These values are gathered from the members' own records, and the series may have further members that aren't given here. A pair of members is compared in the methods that have both. The methods disagree on it if two put it in opposite orders, each by more than any stated margin, and it's otherwise too close to tell if one is within that margin. Signs are counted likewise. A percentage is null where the mean size is within the margin. Agreement between methods doesn't show that they're right.", "quantities": [{"quantity": "Mo 3d5/2 binding energy from the clean face's vacuum level, in eV", "methods_and_checks": ["Plane-wave PAW DFT in VASP 6.6.1, as the difference of total energies with and without a core hole, corrected on a surface for the hole's periodic images. Each functional takes the same structure, which r²SCAN+rVV10 in our DFT code relaxed, mostly from a learned potential's proposal. Each element's binding energies are tied to one measured line, so the functionals' agreement on their size shows little, and it's their changes between members that test them. The runs have a frozen core, and on our test molecules r²SCAN's 2p shifts of Al, Si, P and S were on average 6 to 7% larger than all-electron PySCF's, by up to 0.6 eV, and some metals' were off by as large a share or more. A small shift whose initial- and final-state parts nearly cancel can be off by a larger one. A member with unlike atoms of an element gives the sort that its note names. Unless the quantity names an element, that atom can be of another element from one member to the next, as the one that binds comes first. Outside metals each face has its own zero, its vacuum level, so a change of binding energy between faces includes that of their potentials, and spectra wouldn't show it as it stands. Members can differ in their site and coverage, and their own records have the known errors."], "members": [{"member": "MoO2Cl2", "note": "3d5/2 of Mo in MoO2Cl2, bonded to 2 O and 2 Cl, and to 2 O of the surface; its own record has a doubt; its sort is unchecked against measurements. Its energy was slow to settle, probably as electrons drifted into a level that the hole pulls down, so every functional's value may include some or all of that transfer.", "r²SCAN": 237.53, "HSE06": 238.32, "PBEsol": 237.0}, {"member": "MoOCl4", "note": "3d5/2 of Mo in MoOCl4, bonded to O and 4 Cl, and to O of the surface; its own record has a doubt; its sort is unchecked against measurements. Its energy was slow to settle, probably as electrons drifted into a level that the hole pulls down, so every functional's value may include some or all of that transfer.", "r²SCAN": 237.76, "HSE06": 238.69, "PBEsol": 237.19}, {"member": "MoF6", "note": "3d5/2 of Mo in MoF6, bonded to 6 F, and to 2 O of the surface; its own record has a doubt; its sort is unchecked against measurements. Its energy was slow to settle, probably as electrons drifted into a level that the hole pulls down, so every functional's value may include some or all of that transfer. Its values, but for PBEsol's, are from a second start, which stops sooner, with less transfer of electrons, and where a transfer is real the first may be the better.", "r²SCAN": 239.68, "HSE06": 240.79, "PBEsol": 239.0}, {"member": "Mo(CO)6", "note": "", "r²SCAN": 233.25, "HSE06": 233.31, "PBEsol": 233.13}, {"member": "Mo(NtBu)2(NMe2)2", "note": "3d5/2 of Mo in Mo(NtBu)2(NMe2)2, bonded to 4 N, and to 2 O of the surface; its sort is unchecked against measurements", "r²SCAN": 235.37, "HSE06": 235.92, "PBEsol": 235.03}], "agreement": {"margin": 0.1, "all methods": {"on_each_member's_sign": {"agree": 5, "disagree": 0}, "on_each_pair's_order": {"agree": 10, "disagree": 0}}, "HSE06 against r²SCAN": {"on_each_member's_sign": {"agree": 5, "disagree": 0}, "on_each_pair's_order": {"agree": 10, "disagree": 0}, "mean_difference": 0.688, "mean_absolute_difference_as_percent_of_the_mean_size": 0.3, "mean_absolute_difference_in_changes_between_members_as_percent_of_their_mean_size": 16.3}, "PBEsol against r²SCAN": {"on_each_member's_sign": {"agree": 5, "disagree": 0}, "on_each_pair's_order": {"agree": 10, "disagree": 0}, "mean_difference": -0.448, "mean_absolute_difference_as_percent_of_the_mean_size": 0.2, "mean_absolute_difference_in_changes_between_members_as_percent_of_their_mean_size": 8.9}}}, {"quantity": "shift of the named atom's line from the free molecule's, in eV", "methods_and_checks": ["Plane-wave PAW DFT in VASP 6.6.1, as the difference of total energies with and without a core hole, corrected on a surface for the hole's periodic images. Each functional takes the same structure, which r²SCAN+rVV10 in our DFT code relaxed, mostly from a learned potential's proposal. Each element's binding energies are tied to one measured line, so the functionals' agreement on their size shows little, and it's their changes between members that test them. The runs have a frozen core, and on our test molecules r²SCAN's 2p shifts of Al, Si, P and S were on average 6 to 7% larger than all-electron PySCF's, by up to 0.6 eV, and some metals' were off by as large a share or more. A small shift whose initial- and final-state parts nearly cancel can be off by a larger one. A member with unlike atoms of an element gives the sort that its note names. Unless the quantity names an element, that atom can be of another element from one member to the next, as the one that binds comes first. Outside metals each face has its own zero, its vacuum level, so a change of binding energy between faces includes that of their potentials, and spectra wouldn't show it as it stands. Members can differ in their site and coverage, and their own records have the known errors."], "members": [{"member": "MoO2Cl2", "note": "3d5/2 of Mo in MoO2Cl2, bonded to 2 O and 2 Cl, and to 2 O of the surface; counted from free MoO2Cl2's Mo bonded to 2 O and 2 Cl; its own record has a doubt; its sort is unchecked against measurements. Its energy was slow to settle, probably as electrons drifted into a level that the hole pulls down, so every functional's value may include some or all of that transfer.", "r²SCAN": -2.09, "HSE06": -1.95, "PBEsol": -2.14}, {"member": "MoOCl4", "note": "3d5/2 of Mo in MoOCl4, bonded to O and 4 Cl, and to O of the surface; counted from free MoOCl4's Mo bonded to O and 4 Cl; its own record has a doubt; its sort is unchecked against measurements. Its energy was slow to settle, probably as electrons drifted into a level that the hole pulls down, so every functional's value may include some or all of that transfer.", "r²SCAN": -2.31, "HSE06": -2.1, "PBEsol": -2.35}, {"member": "MoF6", "note": "3d5/2 of Mo in MoF6, bonded to 6 F, and to 2 O of the surface; counted from free MoF6's Mo bonded to 6 F; its own record has a doubt; its sort is unchecked against measurements. Its energy was slow to settle, probably as electrons drifted into a level that the hole pulls down, so every functional's value may include some or all of that transfer. Its values, but for PBEsol's, are from a second start, which stops sooner, with less transfer of electrons, and where a transfer is real the first may be the better.", "r²SCAN": -3.99, "HSE06": -4.03, "PBEsol": -3.91}, {"member": "Mo(CO)6", "note": "", "r²SCAN": -1.6, "HSE06": -1.53, "PBEsol": -1.66}, {"member": "Mo(NtBu)2(NMe2)2", "note": "3d5/2 of Mo in Mo(NtBu)2(NMe2)2, bonded to 4 N, and to 2 O of the surface; counted from free Mo(NtBu)2(NMe2)2's Mo bonded to 4 N; its sort is unchecked against measurements", "r²SCAN": 0.2, "HSE06": 0.17, "PBEsol": 0.19}], "agreement": {"margin": 0.1, "all methods": {"on_each_member's_sign": {"agree": 5, "disagree": 0}, "on_each_pair's_order": {"agree": 10, "disagree": 0}}, "HSE06 against r²SCAN": {"on_each_member's_sign": {"agree": 5, "disagree": 0}, "on_each_pair's_order": {"agree": 10, "disagree": 0}, "mean_difference": 0.07, "mean_absolute_difference_as_percent_of_the_mean_size": 4.8, "mean_absolute_difference_in_changes_between_members_as_percent_of_their_mean_size": 7.4}, "PBEsol against r²SCAN": {"on_each_member's_sign": {"agree": 5, "disagree": 0}, "on_each_pair's_order": {"agree": 10, "disagree": 0}, "mean_difference": -0.016, "mean_absolute_difference_as_percent_of_the_mean_size": 2.4, "mean_absolute_difference_in_changes_between_members_as_percent_of_their_mean_size": 3.5}}}, {"quantity": "Cl 2p3/2 binding energy from the clean face's vacuum level, in eV", "methods_and_checks": ["Plane-wave PAW DFT in VASP 6.6.1, as the difference of total energies with and without a core hole, corrected on a surface for the hole's periodic images. Each functional takes the same structure, which r²SCAN+rVV10 in our DFT code relaxed, mostly from a learned potential's proposal. Each element's binding energies are tied to one measured line, so the functionals' agreement on their size shows little, and it's their changes between members that test them. The runs have a frozen core, and on our test molecules r²SCAN's 2p shifts of Al, Si, P and S were on average 6 to 7% larger than all-electron PySCF's, by up to 0.6 eV, and some metals' were off by as large a share or more. A small shift whose initial- and final-state parts nearly cancel can be off by a larger one. A member with unlike atoms of an element gives the sort that its note names. Unless the quantity names an element, that atom can be of another element from one member to the next, as the one that binds comes first. Outside metals each face has its own zero, its vacuum level, so a change of binding energy between faces includes that of their potentials, and spectra wouldn't show it as it stands. Members can differ in their site and coverage, and their own records have the known errors."], "members": [{"member": "MoO2Cl2", "note": "2p3/2 of Cl in MoO2Cl2, bonded to Mo, and to Hf of the surface; its sort is unchecked against measurements", "r²SCAN": 203.73, "HSE06": 203.78, "PBEsol": 203.75}, {"member": "MoOCl4", "note": "2p3/2 of Cl in MoOCl4, bonded to Mo, and to Hf of the surface; the mean of 1 at 203.40 and 1 at 203.80 in r²SCAN; its own record has a doubt; its sort is unchecked against measurements", "r²SCAN": 203.6, "HSE06": 203.65, "PBEsol": 203.62}], "agreement": {"margin": 0.1, "all methods": {"on_each_member's_sign": {"agree": 2, "disagree": 0}, "on_each_pair's_order": {"agree": 1, "disagree": 0}}, "HSE06 against r²SCAN": {"on_each_member's_sign": {"agree": 2, "disagree": 0}, "on_each_pair's_order": {"agree": 1, "disagree": 0}, "mean_difference": 0.05, "mean_absolute_difference_as_percent_of_the_mean_size": 0.0, "mean_absolute_difference_in_changes_between_members_as_percent_of_their_mean_size": 0.0}, "PBEsol against r²SCAN": {"on_each_member's_sign": {"agree": 2, "disagree": 0}, "on_each_pair's_order": {"agree": 1, "disagree": 0}, "mean_difference": 0.02, "mean_absolute_difference_as_percent_of_the_mean_size": 0.0, "mean_absolute_difference_in_changes_between_members_as_percent_of_their_mean_size": 0.0}}}, {"quantity": "O 1s binding energy from the clean face's vacuum level, in eV", "methods_and_checks": ["Plane-wave PAW DFT in VASP 6.6.1, as the difference of total energies with and without a core hole, corrected on a surface for the hole's periodic images. Each functional takes the same structure, which r²SCAN+rVV10 in our DFT code relaxed, mostly from a learned potential's proposal. Each element's binding energies are tied to one measured line, so the functionals' agreement on their size shows little, and it's their changes between members that test them. The runs have a frozen core, and on our test molecules r²SCAN's 2p shifts of Al, Si, P and S were on average 6 to 7% larger than all-electron PySCF's, by up to 0.6 eV, and some metals' were off by as large a share or more. A small shift whose initial- and final-state parts nearly cancel can be off by a larger one. A member with unlike atoms of an element gives the sort that its note names. Unless the quantity names an element, that atom can be of another element from one member to the next, as the one that binds comes first. Outside metals each face has its own zero, its vacuum level, so a change of binding energy between faces includes that of their potentials, and spectra wouldn't show it as it stands. Members can differ in their site and coverage, and their own records have the known errors."], "members": [{"member": "MoO2Cl2", "note": "1s of O in MoO2Cl2, bonded to Mo, and to Hf of the surface; its sort is unchecked against measurements", "r²SCAN": 535.92, "HSE06": 535.96, "PBEsol": 536.0}, {"member": "MoOCl4", "note": "1s of O in MoOCl4, bonded to Mo; its own record has a doubt; its sort is unchecked against measurements. Its energy was slow to settle, probably as electrons drifted into a level that the hole pulls down, so every functional's value may include some or all of that transfer.", "r²SCAN": 536.74, "HSE06": 536.93, "PBEsol": 536.69}, {"member": "Mo(CO)6", "note": "", "r²SCAN": 537.64, "HSE06": 537.62, "PBEsol": 537.64}], "agreement": {"margin": 0.1, "all methods": {"on_each_member's_sign": {"agree": 3, "disagree": 0}, "on_each_pair's_order": {"agree": 3, "disagree": 0}}, "HSE06 against r²SCAN": {"on_each_member's_sign": {"agree": 3, "disagree": 0}, "on_each_pair's_order": {"agree": 3, "disagree": 0}, "mean_difference": 0.07, "mean_absolute_difference_as_percent_of_the_mean_size": 0.0, "mean_absolute_difference_in_changes_between_members_as_percent_of_their_mean_size": 12.2}, "PBEsol against r²SCAN": {"on_each_member's_sign": {"agree": 3, "disagree": 0}, "on_each_pair's_order": {"agree": 3, "disagree": 0}, "mean_difference": 0.01, "mean_absolute_difference_as_percent_of_the_mean_size": 0.0, "mean_absolute_difference_in_changes_between_members_as_percent_of_their_mean_size": 7.6}}}, {"quantity": "shift from the substrate's own line, of a surface atom that the species has changed, in eV", "methods_and_checks": ["Plane-wave PAW DFT in VASP 6.6.1, as the difference of total energies with and without a core hole, corrected on a surface for the hole's periodic images. Each functional takes the same structure, which r²SCAN+rVV10 in our DFT code relaxed, mostly from a learned potential's proposal. Each element's binding energies are tied to one measured line, so the functionals' agreement on their size shows little, and it's their changes between members that test them. The runs have a frozen core, and on our test molecules r²SCAN's 2p shifts of Al, Si, P and S were on average 6 to 7% larger than all-electron PySCF's, by up to 0.6 eV, and some metals' were off by as large a share or more. A small shift whose initial- and final-state parts nearly cancel can be off by a larger one. A member with unlike atoms of an element gives the sort that its note names. Unless the quantity names an element, that atom can be of another element from one member to the next, as the one that binds comes first. Outside metals each face has its own zero, its vacuum level, so a change of binding energy between faces includes that of their potentials, and spectra wouldn't show it as it stands. Members can differ in their site and coverage, and their own records have the known errors."], "members": [{"member": "MoO2Cl2", "note": "4f7/2 of surface Hf bonded to 6 O, and to O of the species; its sort is unchecked against measurements", "r²SCAN": 0.08, "HSE06": 0.09, "PBEsol": 0.07}, {"member": "MoOCl4", "note": "4f7/2 of surface Hf bonded to 6 O, and to Cl of the species; its own record has a doubt; its sort is unchecked against measurements", "r²SCAN": -0.07, "HSE06": -0.06, "PBEsol": -0.08}, {"member": "MoF6", "note": "4f7/2 of surface Hf bonded to 6 O, and to F of the species; its own record has a doubt; its sort is unchecked against measurements", "r²SCAN": 0.27, "HSE06": 0.3, "PBEsol": 0.25}, {"member": "Mo(CO)6", "note": "4f7/2 of surface Hf bonded to 6 O, and to O of the species; its sort is unchecked against measurements", "r²SCAN": 0.08, "HSE06": 0.1, "PBEsol": 0.07}, {"member": "Mo(NtBu)2(NMe2)2", "note": "4f7/2 of surface Hf bonded to 6 O, and to N of the species; its sort is unchecked against measurements", "r²SCAN": -0.07, "HSE06": -0.06, "PBEsol": -0.07}], "agreement": {"margin": 0.1, "all methods": {"on_each_member's_sign": {"agree": 1, "disagree": 0, "too_close_to_tell": 4}, "on_each_pair's_order": {"agree": 8, "disagree": 0, "too_close_to_tell": 2}}, "HSE06 against r²SCAN": {"on_each_member's_sign": {"agree": 1, "disagree": 0, "too_close_to_tell": 4}, "on_each_pair's_order": {"agree": 8, "disagree": 0, "too_close_to_tell": 2}, "mean_difference": 0.016, "mean_absolute_difference_as_percent_of_the_mean_size": 14.0, "mean_absolute_difference_in_changes_between_members_as_percent_of_their_mean_size": 6.0}, "PBEsol against r²SCAN": {"on_each_member's_sign": {"agree": 1, "disagree": 0, "too_close_to_tell": 4}, "on_each_pair's_order": {"agree": 8, "disagree": 0, "too_close_to_tell": 2}, "mean_difference": -0.01, "mean_absolute_difference_as_percent_of_the_mean_size": 8.8, "mean_absolute_difference_in_changes_between_members_as_percent_of_their_mean_size": 4.8}}}, {"quantity": "C 1s binding energy from the clean face's vacuum level, in eV", "methods_and_checks": ["Plane-wave PAW DFT in VASP 6.6.1, as the difference of total energies with and without a core hole, corrected on a surface for the hole's periodic images. Each functional takes the same structure, which r²SCAN+rVV10 in our DFT code relaxed, mostly from a learned potential's proposal. Each element's binding energies are tied to one measured line, so the functionals' agreement on their size shows little, and it's their changes between members that test them. The runs have a frozen core, and on our test molecules r²SCAN's 2p shifts of Al, Si, P and S were on average 6 to 7% larger than all-electron PySCF's, by up to 0.6 eV, and some metals' were off by as large a share or more. A small shift whose initial- and final-state parts nearly cancel can be off by a larger one. A member with unlike atoms of an element gives the sort that its note names. Unless the quantity names an element, that atom can be of another element from one member to the next, as the one that binds comes first. Outside metals each face has its own zero, its vacuum level, so a change of binding energy between faces includes that of their potentials, and spectra wouldn't show it as it stands. Members can differ in their site and coverage, and their own records have the known errors."], "members": [{"member": "Mo(CO)6", "note": "Its energy was slow to settle, probably as electrons drifted into a level that the hole pulls down, so every functional's value may include some or all of that transfer.", "r²SCAN": 292.17, "HSE06": 292.47, "PBEsol": 292.16}, {"member": "Mo(NtBu)2(NMe2)2", "note": "1s of C in Mo(NtBu)2(NMe2)2, bonded to 3 H and N; its sort is unchecked against measurements", "r²SCAN": 289.88, "HSE06": 289.9, "PBEsol": 289.84}], "agreement": {"margin": 0.1, "all methods": {"on_each_member's_sign": {"agree": 2, "disagree": 0}, "on_each_pair's_order": {"agree": 1, "disagree": 0}}, "HSE06 against r²SCAN": {"on_each_member's_sign": {"agree": 2, "disagree": 0}, "on_each_pair's_order": {"agree": 1, "disagree": 0}, "mean_difference": 0.16, "mean_absolute_difference_as_percent_of_the_mean_size": 0.1, "mean_absolute_difference_in_changes_between_members_as_percent_of_their_mean_size": 12.2}, "PBEsol against r²SCAN": {"on_each_member's_sign": {"agree": 2, "disagree": 0}, "on_each_pair's_order": {"agree": 1, "disagree": 0}, "mean_difference": -0.025, "mean_absolute_difference_as_percent_of_the_mean_size": 0.0, "mean_absolute_difference_in_changes_between_members_as_percent_of_their_mean_size": 1.3}}}]}